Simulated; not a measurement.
{"formula": "K4P2O6·4H2O", "space_group": "Cc", "property": "relaxed structure and formation energy", "method": {"name": "r²SCAN", "program": "dft", "known_error": "On oxides and halides in our tests, it missed measured formation enthalpies by 0.07 eV per atom and volumes by 1% on average. Its competing phases and elements may have used one too. Put on one zero, their energies agreed within 0.13 meV per atom in nine of ten, but about one magnetic run in fifty ended in another state."}, "notes": ["The hull is built from a list of measured and predicted phases of these elements, in the same method. Most of those were relaxed by a learned potential and then loosely by DFT, which in a few left the potential's cell as it was.", "The formation energy leaves out zero-point energy, which matters with so much hydrogen.", "A label such as K1 counts that element's sites, in the structure's order.", "The formation energy is relative to bcc K, H₂ molecules, black P (measured enthalpies usually start from red P or else from white P, which lies higher) and O₂ molecules.", "Our list of phases has no other structure of this formula, so none was compared.", "The gap in r²SCAN is typically 20 to 30% too narrow, by our tests."], "structure": {"cell": {"a": 8.094, "b": 12.28, "c": 11.721, "beta": 92.13}, "sites": [["K", "4a", 0, 0.0326, 0], ["K", "4a", 0.0088, 0.3752, 0.0642], ["K", "4a", 0.2375, 0.387, 0.7418], ["K", "4a", 0.3688, 0.1938, 0.0368], ["H", "4a", 0.0543, 0.4633, 0.4099], ["H", "4a", 0.1242, 0.1734, 0.8315], ["H", "4a", 0.1442, 0.1961, 0.5091], ["H", "4a", 0.1813, 0.1608, 0.6365], ["H", "4a", 0.196, 0.3801, 0.3917], ["H", "4a", 0.3045, 0.3535, 0.219], ["H", "4a", 0.4577, 0.4213, 0.1933], ["H", "4a", 0.4697, 0.2583, 0.3596], ["P", "4a", 0.1419, 0.1703, 0.2897], ["P", "4a", 0.2857, 0.0194, 0.2854], ["O", "4a", 0.0162, 0.1592, 0.3838], ["O", "4a", 0.0637, 0.182, 0.1699], ["O", "4a", 0.0874, 0.2316, 0.8831], ["O", "4a", 0.1593, 0.0676, 0.7408], ["O", "4a", 0.1729, 0.4507, 0.4276], ["O", "4a", 0.1922, 0.2215, 0.5824], ["O", "4a", 0.2651, 0.2638, 0.3185], ["O", "4a", 0.3444, 0.0089, 0.9079], ["O", "4a", 0.3446, 0.4072, 0.1628], ["O", "4a", 0.4248, 0.0369, 0.2037]], "relaxed_in": "r²SCAN", "before_relaxation": {"source": "a measured one from the Crystallography Open Database", "space_group": "Cc", "cell": {"a": 8.097, "b": 12.281, "c": 11.684, "beta": 92.08}, "sites": [["K", "4a", 0, 0.0322, 0], ["K", "4a", 0.007, 0.3757, 0.0651], ["K", "4a", 0.2353, 0.3881, 0.7409], ["K", "4a", 0.3669, 0.1941, 0.0351], ["H", "4a", 0.0698, 0.46, 0.4148], ["H", "4a", 0.1055, 0.1806, 0.8401], ["H", "4a", 0.1585, 0.203, 0.5179], ["H", "4a", 0.1825, 0.1731, 0.6302], ["H", "4a", 0.1875, 0.3915, 0.3948], ["H", "4a", 0.3135, 0.3584, 0.2088], ["H", "4a", 0.4377, 0.422, 0.1868], ["H", "4a", 0.4875, 0.257, 0.3608], ["P", "4a", 0.1392, 0.1695, 0.2888], ["P", "4a", 0.2832, 0.0197, 0.285], ["O", "4a", 0.0117, 0.1573, 0.3815], ["O", "4a", 0.064, 0.1824, 0.1682], ["O", "4a", 0.0864, 0.2334, 0.8832], ["O", "4a", 0.1586, 0.0673, 0.7397], ["O", "4a", 0.1713, 0.4504, 0.4293], ["O", "4a", 0.1912, 0.2242, 0.583], ["O", "4a", 0.2616, 0.2618, 0.3198], ["O", "4a", 0.3406, 0.0078, 0.908], ["O", "4a", 0.3416, 0.4068, 0.1626], ["O", "4a", 0.4231, 0.0376, 0.2039]]}}, "values": {"formation_energy_eV_per_atom": -1.7, "energy_above_hull_meV_per_atom": 37, "cohesive_energy_eV_per_atom": 4.09, "band_gap_eV": 5.09, "gap_is_direct": false, "least_direct_gap_eV": 5.22, "density_g_per_cm3": 2.2, "volume_Å3_per_atom": 12.13, "magnetic_order": "none", "dimensions_of_bonding": 3, "is_polar": true, "nearest_neighbours_Å": {"H–O": 0.98, "P–O": 1.52, "K–O": 2.68}, "neighbours": {"K1": "8 O at 2.73 to 3.37 Å [1 more O at 3.60 Å]", "K2 and K3": "7 O at 2.68 to 3.01 Å", "K4": "8 O at 2.73 to 3.33 Å [1 more O at 3.54 Å]", "H1, H2, H4, H6, H7 and H8": "1 O at 0.99 Å, facing 1 O at 1.64 to 1.73 Å (O–H···O 168 to 174°)", "H3 and H5": "1 O at 0.98 Å, facing 1 O at 1.77 to 1.82 Å (O–H···O 169 to 171°)", "P1 and P2": "3 O at 1.52 to 1.56 Å and 1 P at 2.19 Å", "O1, O8 and O10": "1 P at 1.52 to 1.53 Å and 3 K at 2.68 to 3.04 Å", "O2": "1 P at 1.53 Å and 4 K at 2.71 to 2.97 Å", "O3 and O9": "2 H at 0.99 Å (101 to 103° apart) and 4 K at 2.79 to 3.02 Å", "O4": "1 P at 1.56 Å and 2 K at 3.30 and 3.37 Å", "O5": "2 H at 0.98 and 0.99 Å (104° apart) and 4 K (1 at 2.76, 2 at 3.01 and 1 at 3.33 Å)", "O6": "2 H at 0.98 and 0.99 Å (106° apart) and 3 K (1 at 2.78, 1 at 2.84 and 1 at 2.85 Å)", "O7": "1 P at 1.55 Å"}, "shortest_distances_of_other_pairs_Å": {"K–P": 3.37, "K–K": 3.59}, "lowest_mixture_of_other_formulas": [{"formula": "K2HPO4", "space_group": "Pna2_1", "share_of_atoms": 0.556, "formation_energy_eV_per_atom": -2.211}, {"formula": "K2HPO4·6H2O", "space_group": "Cc", "share_of_atoms": 0.361, "formation_energy_eV_per_atom": -1.409, "structure_is_by_analogy": true}, {"formula": "H2", "share_of_atoms": 0.083}], "energy_above_that_mixture_meV_per_atom": 37}, "measured": ["Measured at 100 K: a = 8.097 Å, b = 12.281 Å, c = 11.684 Å and β = 92.08° (Szafranowska et al., Acta Crystallographica C, 2012; COD 2018714). The relaxed volume is 0.3% larger. In the measured cell, the relaxed fractional coordinates put every atom but H within 0.04 Å of its measured place, and every H within 0.20 Å. A measured place of H is often rough, above all where it was found with X-rays, which hardly see H and put it too near the atom that it is bonded to.", "Measured: volume 12.09 Å³/atom (100 K, diffraction)."], "notes_on_the_results": {"notes": ["DFT reaches this structure both by itself and after a learned potential has taken the relaxation's first steps. No distortion of lower symmetry was looked for, except any that an order of spins or orbitals brings, so the crystal may be unstable against one.", "The relaxed crystal is itself among the listed phases, one from the Materials Project, and the Materials Project or the COD lists a sample in its space group.", "No moments survive from a start with parallel spins.", "The band gap is indirect, from the zone-boundary point k = (0.5, 0.5, −0.5) to Γ. The least direct gap lies at Γ. Here k is in the reciprocal axes of the conventional cell."]}, "run_times": {"relaxation_and_ground_state": ["r²SCAN single point, 3 runs (48 atoms): from 17 s (18 k-points, spin-polarised) to 31 s (75 k-points) on 16 vCPUs (AMD EPYC), summing to 69 s.", "r²SCAN relaxation, 2 runs (48 atoms): 23 s (18 k-points, 6 steps) and 23 s (16 k-points, 7 steps) on 16 vCPUs (AMD EPYC).", "r²SCAN single point with band energies, 2 runs (48 atoms, 18 k-points): 26 s (bands at 32 k-points) and 36 s (bands at 52 k-points) on 16 vCPUs (AMD EPYC).", "Together these used 47 vCPU-minutes."]}}